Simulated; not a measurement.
{"formula": "NaCuGaF6", "space_group": "P-31c", "property": "effective masses", "method": {"name": "r²SCAN without spin–orbit coupling or phonons, as the bare bands' conductivity masses, averaged over each edge's carriers at 300 K", "program": "The DFT code and BoltzTraP2 26.3.1"}, "notes": ["A carrier's mass is the harmonic mean over directions.", "The distance to the next band is the least at one k-point, among the states within 0.1 eV of the edge.", "The masses are averaged over magnetic domains.", "A density-of-states mass is that of one band with both spins which would hold as many carriers.", "The moments are held in their order, which a real crystal may have lost at 300 K. Another order, even of nearly the same energy, can halve or double a heavy mass.", "Values are capped at 50 mₑ. A heavier mass is only rough, and the interpolation's noise can make it far too light.", "Coordinates of k are in the reciprocal axes of the conventional cell.", "The remaining notes are on the crystal's structure and ground state.", "r²SCAN can choose the wrong magnetic order, or give one to a crystal that really has none."], "caution": "Some of these results are doubtful; see the notes after them.", "values": {"electron_mass_mₑ": 30, "electron_masses_by_direction_mₑ": {"in the ab plane": 23, "along c": "over 50"}, "electron_density_of_states_mass_mₑ": 15, "effective_density_of_conduction_states_at_300_K_per_cm3": 1.5e+21, "conduction_bottom_at": "near k = (0.45, −0.23, 0.47)", "distance_to_the_next_conduction_band_of_its_spin_eV": 0.0, "distance_to_the_conduction_bottom_of_the_other_spin_eV": 2.9, "hole_mass_mₑ": 38, "hole_masses_by_direction_mₑ": {"in the ab plane": 26, "along c": "over 50"}, "hole_density_of_states_mass_mₑ": 19, "effective_density_of_valence_states_at_300_K_per_cm3": 2.1e+21, "valence_top_at": "Γ", "distance_to_the_next_valence_band_of_its_spin_eV": 0.0, "distance_to_the_valence_top_of_the_other_spin_eV": 0.71}, "structure": {"cell": {"a": 5.182, "c": 9.656}, "sites": [["Na", "2b", 0, 0, 0], ["Cu", "2c", "1/3", "2/3", 0.25], ["Ga", "2d", "2/3", "1/3", 0.25], ["F", "12i", 0.0183, 0.371, 0.6414]], "relaxed_in": "r²SCAN", "starting_structure": "a calculated one from the Alexandria database"}, "ground_state": {"method": "r²SCAN", "program": "dft", "energy_above_hull_meV_per_atom": 18, "magnetic_order": "ferromagnetic", "kind_of_order_is_decided_in_this_method": false}, "notes_on_the_results": {"notes": ["Electrons, whose edge lies at a point near k = (0.45, −0.23, 0.47): 23.1 mₑ in the ab plane and 68 along c, with a harmonic mean of 29.7. Their density-of-states mass, that of one band with both spins which would hold as many carriers as all their valleys do, is 15.1 mₑ. At the edge's own wavevector, the next band of its spin lies 0.05 eV higher. Among the states within 0.1 eV of the edge, that vertical distance falls to zero. The other spin's edge lies about 2.90 eV higher.", "Holes, whose edge lies at Γ: 25.8 mₑ in the ab plane and 900 along c, with a harmonic mean of 38.2. Their density-of-states mass, that of one band with both spins which would hold as many carriers as all their valleys do, is 19.0 mₑ. Two bands of one spin meet at the edge, to within 5 meV. The other spin's edge lies about 0.71 eV lower.", "The gap of these bands, 1.14 eV, is well under HSE06's, 4.46, but HSE06 can overstate the gaps of such compounds, so either may be the nearer.", "The remaining notes are on the crystal's structure and ground state.", "The magnetic order is undecided, since the lowest states are too close to rank with confidence.", "A distortion to a lower symmetry strains the crystal by up to 2.4% and shifts atoms by up to 0.08 Å, which is averaged out in the structure that is given.", "Without a U, the gap in r²SCAN of a compound with moments on an open d shell can be several times too narrow."], "on_the_method": {"known_error": "We have no test on magnets or on bands as narrow as its electrons' and holes', whose masses depend strongly on the functional, and whose real carriers often hop as small polarons."}}, "run_times": {"this_property": ["r²SCAN single point with band energies, 5 runs (18 atoms, 160 k-points, spin-polarised): from 19 s (bands at 1 k-point) to 89 s (bands at 320 k-points) on 16 vCPUs (Intel Xeon), summing to 4.1 min.", "BoltzTraP2, band interpolation and Boltzmann transport (18 atoms, 4 bands, 90 irreducible k-points): 4 s on 4 vCPUs (AMD EPYC).", "Together these used 66 vCPU-minutes."]}}